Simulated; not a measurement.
{"formula": "Sr3CuPtO6", "space_group": "C2/c", "property": "Bader charges", "method": {"name": "r²SCAN, with Bader's analysis of the density", "program": "our DFT code", "known_error": "In our tests on over 100 crystals, our DFT code's and VASP's mean charges of an element differed by 0.01 e in the median, and by about 0.3 e at most, in perchlorates, where our DFT code's match a calculation with all the electrons."}, "notes": ["Sites are numbered by element in the order of the structure's list, and are given only where an element's atoms differ by 0.05 e or more.", "A Bader charge is not an oxidation state: in a salt it's usually smaller, and in an alloy it also counts how the atoms share the space.", "Our own script averages the atoms' charges, and gives any maximum of the density on a bond between two like atoms of a non-metal or metalloid to those atoms.", "The values leave out spin–orbit coupling.", "The remaining notes are on the crystal's structure and ground state.", "r²SCAN can choose the wrong magnetic order, or give one to a crystal that really has none."], "caution": "The crystal's structure or ground state is in some doubt; see the notes after the results.", "structure": {"cell": {"a": 9.344, "b": 9.744, "c": 6.687, "beta": 91.55}, "sites": [["Sr", "4e", 0, 0.1008, 0.25], ["Sr", "8f", 0.1855, 0.426, 0.3768], ["Cu", "4e", 0, 0.6943, 0.25], ["Pt", "4c", 0.25, 0.25, 0], ["O", "8f", 0.0557, 0.3382, 0.0358], ["O", "8f", 0.146, 0.072, 0.9288], ["O", "8f", 0.2091, 0.3134, 0.7151]], "relaxed_in": "r²SCAN", "starting_structure": "a measured one from the Crystallography Open Database"}, "values": {"mean_charges_e": {"Sr": 1.59, "Cu": 1.05, "Pt": 1.47, "O": -1.22}, "charges_of_unlike_sites_e": {"O1": -1.2, "O2": -1.27, "O3": -1.19}, "mean_basin_volumes_Å3": {"Sr": 16.1, "Cu": 11.7, "Pt": 12.0, "O": 13.3}}, "ground_state": {"method": "r²SCAN", "program": "our DFT code", "energy_above_hull_meV_per_atom": 0, "magnetic_order": "antiferromagnetic"}, "notes_on_the_results": {"notes": ["The remaining notes are on the crystal's structure and ground state.", "Without a U, the gap in r²SCAN of a compound with moments on an open d shell can be several times too narrow."]}, "run_times": {"this_property": ["Our DFT code, r²SCAN single point with Bader charges (44 atoms, 64 k-points, spin-polarised): 92 s on 16 vCPUs (AMD EPYC)."]}}